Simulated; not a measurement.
{"formula": "HgCdTe2", "space_group": "P3m1", "property": "point defect", "of": {"defect": "N on Te's site", "site": ["Te", "1a", 0, 0, 0.3747]}, "method": {"name": "HSE06 supercell at one k-point, with the atoms held where r²SCAN+rVV10 left them after a search in PBEsol, and corrected for its size", "program": "VASP 6.6.1, with our DFT code for the band gap and the permittivities, and pydefect 0.10.1 for the correction", "known_error": "Only two deep acceptors' levels were checked, which were 0.06 and 0.13 eV deeper than measured."}, "notes": ["Charges from +1 to −1 were calculated, in a supercell of 48 atoms whose images lie 11.9 Å apart. There, at one mean-value k-point, away from Γ, VASP relaxed eleven defect structures with PBEsol, and then, with r²SCAN+rVV10, the best at each charge that the defect held. A relaxation stops, often at its first step in the second functional, once it is predicted to gain under 4 meV more in the first or 8 meV in the second, and that gain is counted. One that runs out of steps may have up to 50 meV left. The size correction (after Kumagai and Oba) uses a static permittivity of 14.0 to 14.4 by axis, from our DFT code's perturbation theory with r²SCAN. That functional gives this crystal a direct gap of only 0.24 eV, so the permittivity is a rough one, from a coarse k-mesh that avoids the points of high symmetry. Of two sites it is on the one that is lowest at a charge of −1, by 0.23 eV in PBEsol. Its other charges were started only there, and on another site its levels may differ.", "Only the nearest neighbours are listed, so longer bonds may be left out.", "The remaining notes are on the crystal's structure and ground state.", "With spin–orbit coupling a gap in r²SCAN+rVV10 is usually too narrow, so it needn't be nearer the real one than the gap without."], "caution": "Some of these results are doubtful; see the notes after them.", "structure": {"cell": {"a": 4.606, "c": 7.556}, "sites": [["Hg", "1a", 0, 0, 0], ["Cd", "1b", "1/3", "2/3", 0.4985], ["Te", "1a", 0, 0, 0.3747], ["Te", "1b", "1/3", "2/3", 0.8731]], "relaxed_in": "r²SCAN+rVV10", "starting_structure": "a calculated one from the Open Quantum Materials Database"}, "values": {"host_band_gap_eV": 0.61, "stable_charges": [0, -1], "transition_levels": [{"charges": "0/-1", "above_valence_band_eV": 0.06, "below_conduction_band_eV": 0.56}]}, "ground_state": {"method": "r²SCAN+rVV10", "program": "our DFT code", "energy_above_hull_meV_per_atom": 9, "magnetic_order": "none"}, "notes_on_the_results": {"notes": ["VASP then ran HSE06 on three of the defect's structures and on the perfect cell, with the atoms held. Those are the states that were stable in r²SCAN or might become so, and the hybrid hasn't tested any other charge. The valence-band top is the perfect cell's highest level, moved by r²SCAN's step from its k-point to the true top, and the gap of 0.6 eV is HSE06's by our DFT code. Spin–orbit coupling is left out, and may narrow that gap by up to a few tenths of an eV.", "As the Fermi level rises through the gap, the defect's charge goes from 0 to −1. (0/−1) lies 0.06 eV above the valence-band top and 0.56 eV below the conduction-band bottom. No positive state was found to be stable in the gap.", "Counting from the valence-band top, the study from r²SCAN+rVV10's energies, in the same gap, has (0/−1) shallow, about 0.042 eV from the valence-band top by a hydrogen-like model.", "At a charge of −1, it has 1 Hg at 2.20 Å and 3 Cd at 2.20 Å, where Te had 3 Cd at 2.82 Å and 1 Hg at 2.83 Å, and one Hg atom has moved 0.7 Å towards the defect's site. At a charge of 0, with one unpaired electron and 91% of the atoms' spin on one N, it has 3 Cd at 2.17 Å, where Te had 3 Cd at 2.82 Å and 1 Hg at 2.83 Å (of which 1 Hg is now 4.19 Å away), and lies 0.6 Å off the site, and one Hg atom has moved 0.7 Å away from the defect's site.", "Another form of this crystal is 5 meV per atom lower, so this one may be unstable to a distortion that this supercell can't hold.", "The remaining notes are on the crystal's structure and ground state.", "In r²SCAN+rVV10, a gap as narrow as this crystal's is often half the real one, or less."]}, "run_times": {"this_property": ["Our DFT code, r²SCAN single point, 2 runs (4 atoms): 4 s (75 k-points) and 8 s (320 k-points) on 4 vCPUs (AMD EPYC).", "Our DFT code, r²SCAN single point with band energies, 4 runs (4 atoms, 196 k-points): from 7 s (bands at 7 k-points) to 11 s (bands at 117 k-points) on 4 vCPUs (AMD EPYC), summing to 35 s.", "Our DFT code, HSE06 single point (4 atoms, 144 k-points): 26 s on 16 vCPUs (AMD EPYC).", "Our DFT code, HSE06 single point with band energies (4 atoms, 144 k-points, bands at 4 k-points): 45 s on 16 vCPUs (AMD EPYC).", "Our DFT code, r²SCAN DFPT permittivity and Born charges with their ground state (4 atoms, 75 k-points): 2.5 min on 4 vCPUs (AMD EPYC).", "Our DFT code, r²SCAN DFPT Γ-point phonons with their ground state (4 atoms, 75 k-points): 6.7 min on 4 vCPUs (AMD EPYC).", "pydefect, finite-size charge corrections, 11 runs: 2 to 3 s each on 4 vCPUs, summing to 24 s.", "Its runs, timed or not, include those on the perfect crystal, and the semilocal search for the defect's structures."]}}